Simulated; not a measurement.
{"formula": "C38H24Co2N6O10", "space_group": "P-1", "property": "electric field gradients and quadrupole couplings", "method": {"name": "r²SCAN+rVV10", "program": "dft", "known_error": "In our tests on 74 crystals, none a known magnet or with a U, 83 quadrupole couplings lay typically 10% from the measured ones, but small ones can be far off, and in four salts with nearly degenerate d orbitals Fe's Mössbauer splittings were mostly 1.6 to 3 times too large."}, "notes": ["The gradients are for atoms at rest. Vzz is the tensor's principal value of largest size. A coupling is the size of eQVzz/h, for the isotope's tabulated quadrupole moment Q (Stone, IAEA, INDC(NDS)-0833, 2021). A site's number counts its element's sites in the structure's order.", "The gradients are those of the magnetic state, whose order, uneven filling of the orbitals or slight distortion can give a site a gradient or an asymmetry that the structure's symmetry forbids. Where it makes a site's atoms differ, the largest is given. An NQR line leaves out the hyperfine field of that order, which would split it.", "Our tests had no ²H, and no ¹⁴N in a molecule. Where water or a CH₃, NH₃ or NH₄ group turns, a measured coupling is an average, and can be far smaller.", "The remaining notes are on the crystal's structure and ground state.", "Without a U, the gap in r²SCAN+rVV10 of a compound with moments on an open d shell can be several times too narrow.", "r²SCAN+rVV10 can choose the wrong magnetic order, or give one to a crystal that really has none."], "caution": "Some of these results are doubtful; see the notes after them.", "values": {"sites": {"N1": {"Vzz_1e21_V_per_m2": -6.87, "asymmetry": 0.19, "isotope": "14N", "quadrupole_coupling_size_MHz": 3.4, "highest_NQR_line_MHz": 2.71}, "N2": {"Vzz_1e21_V_per_m2": -6.4, "asymmetry": 0.46, "isotope": "14N", "quadrupole_coupling_size_MHz": 3.16, "highest_NQR_line_MHz": 2.74}, "N3": {"Vzz_1e21_V_per_m2": -7.18, "asymmetry": 0.25, "isotope": "14N", "quadrupole_coupling_size_MHz": 3.55, "highest_NQR_line_MHz": 2.88}, "H1": {"Vzz_1e21_V_per_m2": 2.77, "asymmetry": 0.06, "isotope": "2H", "quadrupole_coupling_size_MHz": 0.191, "highest_NQR_line_MHz": 0.146}, "H2": {"Vzz_1e21_V_per_m2": 2.94, "asymmetry": 0.03, "isotope": "2H", "quadrupole_coupling_size_MHz": 0.203, "highest_NQR_line_MHz": 0.154}, "H3": {"Vzz_1e21_V_per_m2": 2.84, "asymmetry": 0.05, "isotope": "2H", "quadrupole_coupling_size_MHz": 0.196, "highest_NQR_line_MHz": 0.15}, "H4": {"Vzz_1e21_V_per_m2": 2.92, "asymmetry": 0.04, "isotope": "2H", "quadrupole_coupling_size_MHz": 0.202, "highest_NQR_line_MHz": 0.153}, "H5": {"Vzz_1e21_V_per_m2": 2.94, "asymmetry": 0.22, "isotope": "2H", "quadrupole_coupling_size_MHz": 0.203, "highest_NQR_line_MHz": 0.163}, "H6": {"Vzz_1e21_V_per_m2": 2.81, "asymmetry": 0.08, "isotope": "2H", "quadrupole_coupling_size_MHz": 0.194, "highest_NQR_line_MHz": 0.15}, "H7": {"Vzz_1e21_V_per_m2": 2.82, "asymmetry": 0.09, "isotope": "2H", "quadrupole_coupling_size_MHz": 0.195, "highest_NQR_line_MHz": 0.15}, "H8": {"Vzz_1e21_V_per_m2": 2.9, "asymmetry": 0.07, "isotope": "2H", "quadrupole_coupling_size_MHz": 0.2, "highest_NQR_line_MHz": 0.154}, "H9": {"Vzz_1e21_V_per_m2": 2.81, "asymmetry": 0.08, "isotope": "2H", "quadrupole_coupling_size_MHz": 0.194, "highest_NQR_line_MHz": 0.15}, "H10": {"Vzz_1e21_V_per_m2": 2.7, "asymmetry": 0.09, "isotope": "2H", "quadrupole_coupling_size_MHz": 0.186, "highest_NQR_line_MHz": 0.144}, "H11": {"Vzz_1e21_V_per_m2": 2.96, "asymmetry": 0.07, "isotope": "2H", "quadrupole_coupling_size_MHz": 0.205, "highest_NQR_line_MHz": 0.157}, "H12": {"Vzz_1e21_V_per_m2": 2.96, "asymmetry": 0.04, "isotope": "2H", "quadrupole_coupling_size_MHz": 0.205, "highest_NQR_line_MHz": 0.156}, "Co": {"Vzz_1e21_V_per_m2": -17.2, "asymmetry": 0.21, "Vzz_axis": "towards a neighbouring N", "isotope": "59Co", "quadrupole_coupling_size_MHz": 175, "highest_NQR_line_MHz": 37.3}, "C1": {"Vzz_1e21_V_per_m2": 3.07, "asymmetry": 0.23}, "C2": {"Vzz_1e21_V_per_m2": 2.3, "asymmetry": 0.57}, "C3": {"Vzz_1e21_V_per_m2": 3.59, "asymmetry": 0.54}, "C4": {"Vzz_1e21_V_per_m2": 2.96, "asymmetry": 0.37}, "C5": {"Vzz_1e21_V_per_m2": 2.5, "asymmetry": 0.38}, "C6": {"Vzz_1e21_V_per_m2": -3.02, "asymmetry": 0.16}, "C7": {"Vzz_1e21_V_per_m2": 3.0, "asymmetry": 0.04}, "C8": {"Vzz_1e21_V_per_m2": 3.74, "asymmetry": 0.36}, "C9": {"Vzz_1e21_V_per_m2": 3.12, "asymmetry": 0.81}, "C10": {"Vzz_1e21_V_per_m2": 2.8, "asymmetry": 0.85}, "C11": {"Vzz_1e21_V_per_m2": 3.01, "asymmetry": 0.58}, "C12": {"Vzz_1e21_V_per_m2": 3.23, "asymmetry": 0.11}, "C13": {"Vzz_1e21_V_per_m2": 2.87, "asymmetry": 0.87}, "C14": {"Vzz_1e21_V_per_m2": 3.05, "asymmetry": 0.81}, "C15": {"Vzz_1e21_V_per_m2": 2.74, "asymmetry": 0.13}, "C16": {"Vzz_1e21_V_per_m2": 3.18, "asymmetry": 0.41}, "C17": {"Vzz_1e21_V_per_m2": 3.32, "asymmetry": 0.36}, "C18": {"Vzz_1e21_V_per_m2": 3.19, "asymmetry": 0.15}, "C19": {"Vzz_1e21_V_per_m2": 3.13, "asymmetry": 0.06}, "O1": {"Vzz_1e21_V_per_m2": -12.3, "asymmetry": 0.77, "isotope": "17O", "quadrupole_coupling_size_MHz": 7.6, "highest_NQR_line_MHz": 2.09}, "O2": {"Vzz_1e21_V_per_m2": -12.2, "asymmetry": 0.77, "isotope": "17O", "quadrupole_coupling_size_MHz": 7.58, "highest_NQR_line_MHz": 2.08}, "O3": {"Vzz_1e21_V_per_m2": -13.9, "asymmetry": 0.31, "isotope": "17O", "quadrupole_coupling_size_MHz": 8.6, "highest_NQR_line_MHz": 2.53}, "O4": {"Vzz_1e21_V_per_m2": -12.1, "asymmetry": 0.78, "isotope": "17O", "quadrupole_coupling_size_MHz": 7.47, "highest_NQR_line_MHz": 2.05}, "O5": {"Vzz_1e21_V_per_m2": -15.6, "asymmetry": 0.14, "isotope": "17O", "quadrupole_coupling_size_MHz": 9.63, "highest_NQR_line_MHz": 2.88}}}, "structure": {"cell": {"a": 7.305, "b": 9.62, "c": 11.879, "alpha": 106.01, "beta": 103.98, "gamma": 90.88}, "sites": [["N", "2i", 0.1599, 0.2811, 0.2417], ["N", "2i", 0.211, 0.8464, 0.5451], ["N", "2i", 0.3101, 0.9032, 0.0537], ["H", "2i", 0.0257, 0.5929, 0.468], ["H", "2i", 0.1377, 0.9661, 0.3574], ["H", "2i", 0.1018, 0.1666, 0.3539], ["H", "2i", 0.1928, 0.4107, 0.9015], ["H", "2i", 0.2197, 0.7791, 0.5992], ["H", "2i", 0.2406, 0.4092, 0.1457], ["H", "2i", 0.3003, 0.6958, 0.0707], ["H", "2i", 0.3359, 0.3063, 0.534], ["H", "2i", 0.3457, 0.1155, 0.0523], ["H", "2i", 0.4231, 0.8021, 0.7499], ["H", "2i", 0.4814, 0.5654, 0.3192], ["H", "2i", 0.4714, 0.2369, 0.7241], ["Co", "2i", 0.0734, 0.8244, 0.9022], ["C", "2i", 0.0075, 0.6485, 0.3988], ["C", "2i", 0.0356, 0.2124, 0.7801], ["C", "2i", 0.0557, 0.1353, 0.8749], ["C", "2i", 0.0708, 0.8586, 0.3371], ["C", "2i", 0.0977, 0.4221, 0.7182], ["C", "2i", 0.0971, 0.7876, 0.4269], ["C", "2i", 0.1157, 0.3543, 0.8095], ["C", "2i", 0.1769, 0.5756, 0.7437], ["C", "2i", 0.1896, 0.2556, 0.3496], ["C", "2i", 0.2665, 0.3916, 0.2343], ["C", "2i", 0.3078, 0.98, 0.5918], ["C", "2i", 0.3218, 0.3373, 0.4519], ["C", "2i", 0.3646, 0.8058, 0.1148], ["C", "2i", 0.3903, 0.0394, 0.1035], ["C", "2i", 0.4007, 0.4788, 0.3325], ["C", "2i", 0.4313, 0.0141, 0.7185], ["C", "2i", 0.4306, 0.4541, 0.446], ["C", "2i", 0.4803, 0.9147, 0.784], ["C", "2i", 0.4908, 0.8428, 0.2275], ["O", "2i", 0.0574, 0.9991, 0.843], ["O", "2i", 0.0679, 0.2117, 0.9826], ["O", "2i", 0.1946, 0.6195, 0.6575], ["O", "2i", 0.2162, 0.6544, 0.8544], ["O", "2i", 0.3007, 0.0709, 0.5363]], "relaxed_in": "r²SCAN+rVV10", "starting_structure": "a measured one from the Crystallography Open Database"}, "ground_state": {"method": "r²SCAN+rVV10", "program": "dft", "energy_above_hull_meV_per_atom": 208, "magnetic_order": "ferromagnetic", "kind_of_order_is_decided_in_this_method": false}, "notes_on_the_results": {"notes": ["By Löwdin's projections, Co's d orbitals hold 7.27 electrons, and dxy + dx²−y² − (dxz + dyz)/2 − dz² is −0.51, with z along the axis of Vzz. These counts move charge from anions to cations, so they compare only between sites with like neighbours, and to about 0.03 electron. A positive imbalance makes Vzz more positive, but uneven p orbitals, which aren't counted, often outweigh it.", "Where the asymmetry is near 1, Vzz's sign and axis say little.", "The remaining notes are on the crystal's structure and ground state.", "The magnetic order is undecided, since the lowest states are too close to rank with confidence.", "The gap depends on the order: in r²SCAN+rVV10 and on the same k-points, another state, with opposed spins and no net moment, has a gap that is 0.05 eV wider."]}, "run_times": {"this_property": ["r²SCAN+rVV10 single point with electric field gradients (80 atoms, 60 k-points, spin-polarised): 3.4 min on 16 vCPUs (AMD EPYC).", "r²SCAN+rVV10 single point (80 atoms, 60 k-points, spin-polarised): 3.4 min on 16 vCPUs (AMD EPYC).", "Together these used 1.8 vCPU-hours."]}}